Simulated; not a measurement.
{"formula": "AgHgBr3", "space_group": "Cmc2_1", "property": "relaxed structure and formation energy", "method": {"name": "r²SCAN+rVV10", "program": "dft", "known_error": "On layered crystals in our tests, it missed measured formation enthalpies by 0.08 eV per atom and volumes by 1.9% on average. Its competing phases and elements may have used any of our builds. Put on one zero, their energies agreed within 0.13 meV per atom in nine of ten, but about one magnetic run in fifty ended in another state."}, "notes": ["The values with spin–orbit coupling rest on a further run, with no atom moved. All the others leave it out.", "The hull is built from a list of measured and predicted phases of these elements, in the same method. Most of those were relaxed by a learned potential and then loosely by DFT, which in a few left the potential's cell as it was.", "In our tests the cohesive energies of 22 transition metals missed by 0.4 eV per atom on average, and a compound carries its elements' errors in proportion.", "A label such as Br1 counts that element's sites, in the structure's order.", "The formation energy is relative to fcc Ag, solid Hg and solid Br₂.", "Our list of phases has no other structure of this formula, so none was compared.", "r²SCAN+rVV10 puts Cu's and Ag's filled d levels too high, so such a compound's gap is typically 1 to 2 eV too narrow, and can close."], "caution": "Some of these results are doubtful; see the notes after them.", "values": {"formation_energy_eV_per_atom": -0.469, "energy_above_hull_meV_per_atom": 31, "cohesive_energy_eV_per_atom": 2.14, "band_gap_eV": 1.12, "gap_is_direct": true, "least_direct_gap_eV": 1.12, "density_g_per_cm3": 6.25, "volume_Å3_per_atom": 29.11, "magnetic_order": "none", "formation_energy_with_spin_orbit_eV_per_atom": -0.465, "band_gap_with_spin_orbit_eV": 1.12, "least_direct_gap_with_spin_orbit_eV": 1.12, "dimensions_of_bonding": 2, "is_polar": true, "nearest_neighbours_Å": {"Hg–Br": 2.54, "Ag–Br": 2.8}, "neighbours": {"Ag": "6 Br (2 at 2.80, 2 at 2.82 and 2 at 2.99 Å) [AgBr₆ octahedron, angles 86 to 98°]", "Hg": "4 Br (1 at 2.54, 1 at 2.63 and 2 at 2.75 Å) [HgBr₄, with angles of 96, 101, 106 and 145°]", "Br1": "2 Hg at 2.75 Å and 1 Ag at 2.80 Å", "Br2": "1 Hg at 2.63 Å and 3 Ag (1 at 2.80 and 2 at 2.99 Å)", "Br3": "1 Hg at 2.54 Å and 2 Ag at 2.82 Å"}, "shortest_distances_of_other_pairs_Å": {"Ag–Hg": 3.9}, "lowest_mixture_of_other_formulas": [{"formula": "HgBr2", "space_group": "Cmc2_1", "share_of_atoms": 0.6, "formation_energy_eV_per_atom": -0.542, "structure_is_from": "the Materials Project"}, {"formula": "AgBr", "space_group": "Fm-3m", "share_of_atoms": 0.4, "formation_energy_eV_per_atom": -0.436, "structure_is_from": "the Materials Project"}], "energy_above_that_mixture_meV_per_atom": 31}, "structure": {"cell": {"a": 4.252, "b": 19.818, "c": 6.909}, "sites": [["Ag", "4a", 0, 0.1624, 0], ["Hg", "4a", 0, 0.3701, -0.0358], ["Br", "4a", 0, 0.0647, 0.2932], ["Br", "4a", 0, 0.2665, 0.7268], ["Br", "4a", 0, 0.4056, 0.3169]], "relaxed_in": "r²SCAN+rVV10", "before_relaxation": {"source": "a calculated one from the Alexandria database", "space_group": "Cmc2_1", "cell": {"a": 4.527, "b": 20.771, "c": 7.172}, "sites": [["Ag", "4a", 0, 0.1416, 0], ["Hg", "4a", 0, 0.3539, 0.0006], ["Br", "4a", 0, 0.0845, 0.3294], ["Br", "4a", 0, 0.2509, 0.7979], ["Br", "4a", 0, 0.4124, 0.3185]]}}, "notes_on_the_results": {"notes": ["DFT reaches this structure both by itself and after a learned potential has taken the relaxation's first steps. No distortion of lower symmetry was looked for, except any that an order of spins or orbitals brings, so the crystal may be unstable against one.", "In a separate calculation of its elastic constants at 0 K, a strain lowered the structure's energy, so it came out mechanically unstable. These values are for it undistorted.", "The crystal's relaxation moved far from the starting structure.", "Through its 6 Br, Ag shares edges with 2 Ag and 2 Hg, and corners with 4 Ag (Ag–Br–Ag 134°) and 3 Hg. Through its 4 Br, Hg shares edges with 2 Ag, and corners with 3 Ag and 2 Hg (Hg–Br–Hg 101°).", "The strongest bonds, judged by their lengths, form layers, and the shortest contact between those is Br–Br at 3.81 Å.", "No lower state came from starting with parallel or opposed spins.", "The band gap is direct, at Γ."]}, "run_times": {"relaxation_and_ground_state": ["The learned potential PET-MAD, first guess at the structure, which DFT may not use (10 atoms): 14 s on 4 vCPUs (Intel Xeon).", "r²SCAN+rVV10 single point, 5 runs (10 atoms): from 8 s (20 k-points, light settings) to 30 s (36 k-points, spin-polarised) on 4 vCPUs (Intel Xeon), summing to 88 s.", "r²SCAN+rVV10 relaxation, 3 runs (10 atoms): from 23 s (20 k-points, 7 steps) to 42 s (36 k-points, 9 steps) on 4 vCPUs (Intel Xeon), summing to 90 s.", "r²SCAN+rVV10 relaxation (10 atoms, 162 k-points, 2 steps): 15 s on 16 vCPUs (Intel Xeon).", "r²SCAN+rVV10 single point with band energies (10 atoms, 36 k-points, bands at 62 k-points): 5 s on 16 vCPUs (AMD EPYC).", "r²SCAN+rVV10 single point with band energies (10 atoms, 36 k-points, bands at 4 k-points): 12 s on 4 vCPUs (Intel Xeon).", "r²SCAN+rVV10+SOC single point with band energies (10 atoms, 20 k-points, bands at 11 k-points): 23 s on 16 vCPUs (Intel Xeon).", "Together these used 25 vCPU-minutes."]}}